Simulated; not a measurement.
{"formula": "Ag4SF2", "space_group": "P2_1/m", "property": "band gap", "method": {"name": "HSE06, without phonons or spin–orbit coupling, but for the values that name the coupling", "program": "dft", "known_error": "In our tests on 80 compounds of Cu or Ag, HSE06 missed the measured gap by 0.35 eV on average, and was usually too narrow."}, "notes": ["HSE06's band edges were sought on its k-mesh, at points where the ground state's bands lie at or near their edges, and where its own levels pointed to a narrower gap. So a place that symmetry doesn't fix is usually taken from those bands, and is only rough.", "The change that spin–orbit coupling makes to the gap is from HSE06 made self-consistent with it.", "Coordinates of k are in the reciprocal axes of the conventional cell.", "The remaining notes are on the crystal's structure and ground state.", "r²SCAN puts Cu's and Ag's filled d levels too high, so such a compound's gap is typically 0.6 to 1.1 eV too narrow, and can close."], "caution": "The crystal's structure or ground state is in some doubt; see the notes after the results.", "structure": {"cell": {"a": 6.308, "b": 5.914, "c": 7.143, "beta": 114.11}, "sites": [["Ag", "2e", 0.2026, 0.25, 0.0752], ["Ag", "2e", 0.7208, 0.25, 0.8645], ["Ag", "4f", 0.2668, 0.0058, 0.612], ["S", "2e", 0.9908, 0.25, 0.7068], ["F", "2e", 0.4215, 0.25, 0.4073], ["F", "2e", 0.5845, 0.25, 0.0901]], "relaxed_in": "r²SCAN", "starting_structure": "a calculated one from the Alexandria database"}, "values": {"band_gap_eV": 0.71, "gap_type": "indirect", "valence_top_at": "near k = (0.5, 0.31, −0.5)", "conduction_bottom_at": "Γ", "least_direct_gap_eV": 1.0, "least_direct_gap_at": "Γ", "band_gap_with_spin_orbit_eV": 0.7, "least_direct_gap_with_spin_orbit_eV": 0.97}, "ground_state": {"method": "r²SCAN", "program": "dft", "energy_above_hull_meV_per_atom": 47, "band_gap_eV": 0.0, "magnetic_order": "none"}, "notes_on_the_results": {"notes": ["The structure was relaxed as a metal's, since r²SCAN leaves it no gap.", "The remaining notes are on the crystal's structure and ground state.", "Started from a learned potential's guess instead, DFT relaxes the crystal into another form, with space group Cmcm and 16.56 Å³ per atom, which is 6 meV per atom lower, and which the energy above the hull doesn't count."]}, "run_times": {"this_property": ["HSE06 single point with band energies, 3 runs (14 atoms): from 23 s (30 k-points, bands at 6 k-points) to 52 s (80 k-points, bands at 4 k-points) on 16 vCPUs (AMD EPYC), summing to 1.7 min.", "HSE06 single point, 3 runs (14 atoms): from 17 s (30 k-points) to 34 s (80 k-points) on 16 vCPUs (AMD EPYC), summing to 68 s.", "r²SCAN+SOC single point with band energies (14 atoms, 120 k-points, with a search for the band edges over many further k-points): 37 s on 16 vCPUs (AMD EPYC).", "HSE06+SOC single point with band energies, 2 runs (14 atoms, 40 k-points): 1.7 min (bands at 1 k-point) and 2.2 min (bands at 5 k-points) on 32 vCPUs (AMD EPYC).", "Together these used 3.0 vCPU-hours."]}}